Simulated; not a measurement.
{"title": "A matched pair for the selective deposition of Mo: MoCl₅, with SiMe₂(NMe₂)₂ as the inhibitor, on TiN(100) and on SiO₂", "precursor": "MoCl₅ [molybdenum pentachloride]", "inhibitor": "SiMe₂(NMe₂)₂ [bis(dimethylamino)dimethylsilane]", "co-reactant": "H₂ [hydrogen]", "series": ["Selective deposition: MoCl₅ [molybdenum pentachloride], after SiMe₂(NMe₂)₂ [bis(dimethylamino)dimethylsilane], on two surfaces. The first is each member in turn, and the second is amorphous SiO₂ with 4.1 OH per nm²", "Selective deposition: each precursor, after SiMe₂(NMe₂)₂ [bis(dimethylamino)dimethylsilane], on two surfaces. The first is bare TiN(100), and the second is amorphous SiO₂ with 4.1 OH per nm²", "Selective deposition: MoCl₅ [molybdenum pentachloride], after each inhibitor, on two surfaces. The first is bare TiN(100), and the second is amorphous SiO₂ with 4.1 OH per nm²"], "method": "Plane-wave PAW DFT, on periodic slabs. Learned potentials quenched any glass and proposed the poses and paths, and r²SCAN+rVV10 refined the lowest, so it gives the structures, bond lengths and charges. The other functionals' energies are single points on those structures, with hybrids only where the slab has a gap. A lower pose or path may exist, and only a few sorts of first reaction were searched. On a layer those were up to three sorts at what is left of the surface, and one attack on the inhibitor.", "known_errors": "Such calculations failed our test of whether they predict a measured selectivity. A kinetic rule, which we fixed beforehand, turned their energies into a call of growth on one surface, on the other, or with no selectivity. It was right for 22 of 50 published cases (44%), where always saying “no selectivity” is right for 25. Of the 25 selective cases it got 6 and had 3 backwards, and it called 9 of the other 25 selective. Where all the functionals agreed it was right for 19 of 38. On 24 further cases it got 11, as does that same guess. This tests the slabs, the energies and that rule together, and says nothing of any one energy's accuracy. The simpler comparisons of rates that are given here weren't tested themselves, and neither they nor the methods' agreement should be read as a forecast of whether or where a film grows. Each surface is one small, ideal patch, which is taken to stay as it is. A rate is that of the most reactive site that was found, however scarce, so a face with few such sites can seem as reactive as one with many. Steps, grain boundaries, dirt, later reactions, the precursor's decomposition in the gas and the growth of nuclei are left out, so a ratio of first steps' rates isn't a film's selectivity. This method's transition states missed our check against measurements: r²SCAN+rVV10 put 18 of 19, mostly of small molecules on silicon and metals, lower against the gas than experiments do, and was off by 0.38 eV on average (76% of their mean size, or 3.7 decades in a rate at 250 °C), and rev-vdW-DF2 by 0.30 eV (59%). A second check judged r²SCAN+rVV10's mean errors by pass marks that we fixed beforehand. Its measurements are mostly of small molecules, and its desorptions mostly of weakly bound ones, near 200 K. The 55 free-energy barriers to desorption from metals were 22% off, mostly too high, which passes, but is no better than guessing one value for all (rev-vdW-DF2 was 30% off, mostly too low, and misses). Without Au and Ag r²SCAN+rVV10's error is 32%, which would miss. The 31 on bare oxides and graphite were 18% off, which passes (rev-vdW-DF2 was 29% off, and misses). The 20 prefactors of desorption were 1.5 decades off, mostly too high, which only just passes, but is no better than guessing one value for all. The 16 free-energy barriers to a first reaction on metals were 26% off, mostly too low, which misses (rev-vdW-DF2 was 26% off, mostly too low, and misses). The 14 free-energy barriers to a layer's decomposition on metals were 51% off, mostly too high, which misses, and is no better than guessing one value for all (rev-vdW-DF2 was 50% off, and misses). The worst was four times too high, in a perfect layer that left its fragments no free site, and 3 more layers gave no value. The 10 chances that a precursor reacts at a collision were 4.2 decades off, too high in 8, which misses, and is no better than guessing one value for all (rev-vdW-DF2 was 4.0 decades off, too high in 8, and misses). About half of those references are our estimates from the dose that saturates a face, whereas the calculation is for its best site. The 12 chances that H₂ or CH₄ reacts at a collision with a metal were 1.6 decades off, too high in 12, which passes (rev-vdW-DF2 was 1.0 decades off, too high in 10, and passes). The 43 full layers' densities were 27% off, which misses. On metals the outcome was right for 42 of 43 molecules that react on heating, and 18 of 27 that leave whole, which misses. Another 5 of its slowest cases hadn't ended. No rate was checked for a precursor of Mo, Ru or Hf, on a native oxide, or for any precursor on a layer. The SiO₂ slab isn't in its lowest form. The values here count from the slab as it was prepared, unless they say otherwise.", "definitions": "Energies are electronic ones, in eV, with no zero-point term. A binding energy, a top and a reaction energy count from the surface and the molecule apart, and are negative where they lie lower. A reaction's top is its highest saddle, or what stands in for one, and its products may lie higher still. Its barrier is that top above the whole molecule's bound state, as it's given. No barrier was searched between that state and the gas or a path's start, so the desorption barrier is taken as the binding's size. A reaction's values are those of the site where its path was followed, and its product may lie lower at another. A table of the fastest reaction's rates takes each method's own fastest at each temperature. But on a layer each reaction's way in from the gas was followed too, and gives the top where it's the harder step. A layer's loss counts from the intact layer, with any co-reactant apart. It's that of one of the better-held molecules, so a weaker one may go sooner, and the last ones later. A method that has no value for it is given r²SCAN+rVV10's in the fates. Those and the uptakes are a freshly dosed layer's, before any co-reactant. A star marks what is bound to the surface, and ·H a molecule or ligand that has taken up a hydrogen.", "rates": {"about": "Rates are by transition-state theory, from each named method's energies on r²SCAN+rVV10's structures, with a value for each temperature. The spread is the range of the methods' logarithms. rev-vdW-DF2 and optB88-vdW are close kin, so their agreement shows little. Gases are ideal, with their translation, rigid rotation, symmetry number and spin. Calculated vibrations are r²SCAN+rVV10's harmonic ones, of the whole molecule and of the surface's light atoms that it engages. A small imaginary one counts as real, and any under 50 cm⁻¹ is raised to that. Vibrations from the clean face are r²SCAN+rVV10's harmonic ones for the same sort of state without the inhibitor, so they leave out any entropy that crowding takes. Estimated vibrations come from a rule of ours, which turns a gas's rigid motions into soft vibrations and is fitted to calculated ones, so their prefactors are only typical ones. On 919 calculated states, most of them outside that fit, it misses the free energy's thermal part by 12% on average (about 13-fold in a rate at 280 °C), and by far more with bulky ligands, so it's shifted to match a like calculated state where there is one. Every site is taken to cover 0.2 nm², to match the calculated one, to ignore its neighbours and to trap each molecule that strikes it while it's empty. Desorption follows from that by detailed balance. “At once” marks a constant over kT/h, about 10¹³ s⁻¹, where this theory fails and no spread is given. A reaction's rate is how fast an unreacted site is converted for good, if that were its only reaction. A product can fall back until its by-product leaves, or until a further step uses it up, which is assumed to take a second. Only the time that a site spends unreacted is counted, so a rate can exceed that step's. A layer's group that leaves as a molecule counts as lost only once it's in the gas. An H atom that splits off an arriving molecule on a metal is assumed not to return. The rate includes the wait for a molecule, so it can't exceed the collisions, and methods that all reach that limit may still differ on the barrier. Tunnelling, other conformers and a weakly bound molecule's free gliding are left out, so the spread isn't the whole error. These are single steps on an ideal face, and not rates of growth.", "celsius": [250, 400, 550], "pressures_Pa": {"precursor": 10, "inhibitor": 100, "co-reactant": 100}}, "surfaces": {"TiN(100)": {"is": "bare TiN(100)", "work_function_eV": {"r²SCAN+rVV10": 2.79}}, "SiO₂": {"is": "amorphous SiO₂ with 4.1 OH per nm²", "note": "This is one patch of 1.5 nm² of one glass, whose sites differ from each other and from other patches'. It has strained small rings, and hollows about 5 Å deep.", "slab's_band_edges_from_the_vacuum_eV": {"r²SCAN+rVV10": {"highest_filled": -8.15, "lowest_empty": -1.93}, "HSE06-D3(BJ)": {"highest_filled": -9.09, "lowest_empty": -1.75}}}}, "precursor_on_the_clean_surfaces": {"TiN(100)": {"whole_molecule": {"held_by": "4 bonds between its Cl and the face's Ti and 1 bond between its Mo and the face's N", "shortest_distances_Å": {"its Cl to the face's Ti": 2.42, "its Mo to the face's N": 2.23}, "its_most_stretched_bond": "Mo–Cl, by 10%", "bader_charge_of_the_bound_molecule_e": -1.43, "binding_energy_eV": {"r²SCAN+rVV10": -6.57, "rev-vdW-DF2": -5.69, "optB88-vdW": -5.89, "spread": "0.88 eV (13%)"}, "vibrations": "calculated", "desorption": {"log10_prefactor_per_second_at_400_C": 18.9, "log10_rate_constant_per_second": {"r²SCAN+rVV10": [-43.1, -29.3, -20.5], "rev-vdW-DF2": [-34.6, -22.7, -15.1], "optB88-vdW": [-36.6, -24.2, -16.4], "spread": [8.5, 6.6, 5.4]}}}, "fastest_reaction_by_r²SCAN+rVV10_at_400_C": {"equation": "MoCl₅ → MoCl₄* + Cl*", "doubts": ["Some of these results are doubtful; see the notes after them."], "sort": "scission of its Mo–Cl bond", "lengths_at_its_top_Å": {"Mo–Cl, parting": 3.46}, "bader_charge_of_the_gas's_atoms_at_its_end_e": -1.78, "reaction_energy_eV": {"r²SCAN+rVV10": -6.79, "rev-vdW-DF2": -5.97, "optB88-vdW": -6.19, "spread": "0.82 eV (12%)"}, "vibrations": "calculated", "log10_prefactor_per_second_at_400_C": 12.8, "notes_on_the_results": {"doubts": ["By r²SCAN+rVV10 at 400 °C its product mostly falls back, so its rate rests on the assumed further step, and would be higher if that is quicker."]}}}, "SiO₂": {"cell": "1.45 nm², 101 atoms before the gas, 1×1 k-points and 540 eV", "whole_molecule": {"held_by": "1 bond between its Mo and the face's O and 1 hydrogen bond between its Cl and the face's H", "shortest_distances_Å": {"its Mo to the face's O": 2.28, "its Cl to the face's H": 2.11}, "bader_charge_of_the_bound_molecule_e": -0.04, "binding_energy_eV": {"r²SCAN+rVV10": -1.08, "rev-vdW-DF2": -0.9, "optB88-vdW": -1.18, "HSE06-D3(BJ)": -1.15, "spread": "0.28 eV (26%)"}, "vibrations": "calculated", "desorption": {"log10_prefactor_per_second_at_400_C": 17.6, "log10_rate_constant_per_second": {"r²SCAN+rVV10": [8.3, 10.4, 11.7], "rev-vdW-DF2": [10.0, 11.7, 12.8], "optB88-vdW": [7.4, 9.7, 11.1], "HSE06-D3(BJ)": [7.6, 9.9, 11.3], "spread": [2.6, 2.0, 1.7]}}}, "fastest_reaction_by_r²SCAN+rVV10_at_400_C": {"equation": "O–H* + MoCl₅ → O–MoCl₄* + HCl", "doubts": ["Some of these results are doubtful; see the notes after them."], "sort": "exchange of its Cl with the face's O–H", "lengths_at_its_top_Å": {"O–H, parting": 1.83, "H–Cl, forming": 1.31, "Mo–O, forming": 1.96}, "reaction_energy_with_the_by_product_in_the_gas_eV": {"r²SCAN+rVV10": -0.2, "rev-vdW-DF2": -0.15, "optB88-vdW": -0.4, "HSE06-D3(BJ)": -0.35, "spread": "0.25 eV (125%)"}, "the_same_with_the_product_settled_to_a_lower_form_which_the_rates_do_not_use_eV": {"r²SCAN+rVV10": -0.67, "rev-vdW-DF2": -0.5, "optB88-vdW": -0.65, "HSE06-D3(BJ)": -0.72, "spread": "0.22 eV (33%)"}, "desorption_barrier_of_the_by_product_eV": {"r²SCAN+rVV10": 0.34, "rev-vdW-DF2": 0.31, "optB88-vdW": 0.4, "HSE06-D3(BJ)": 0.37, "spread": "0.09 eV (26%)"}, "vibrations": "calculated", "log10_prefactor_per_second_at_400_C": 13.3, "notes_on_the_results": {"doubts": ["Another proposed path, which might be lower, came to nothing in DFT."]}}, "other_reactions": [{"equation": "MoCl₅ → MoCl₄* + Cl*", "no_result": "DFT followed it, but its top, its product or its rate was unsound, so its values are left out. As calculated it wasn't clearly faster than those that are given, though it might be."}]}}, "inhibitor_on_the_clean_surfaces": {"TiN(100)": {"whole_molecule": {"held_by": "2 bonds between its N and the face's Ti", "shortest_distances_Å": {"its N to the face's Ti": 2.5}, "its_most_stretched_bond": "Si–N, by 4%", "bader_charge_of_the_bound_molecule_e": -0.07, "binding_energy_eV": {"r²SCAN+rVV10": -1.43, "rev-vdW-DF2": -1.17, "optB88-vdW": -1.4, "spread": "0.26 eV (18%)"}, "vibrations": "calculated", "desorption": {"log10_prefactor_per_second_at_400_C": 20.2, "log10_rate_constant_per_second": {"r²SCAN+rVV10": [7.8, 10.6, 12.3], "rev-vdW-DF2": [10.3, 12.5, "at once"], "optB88-vdW": [8.2, 10.9, 12.6], "spread": [2.5, 1.9, null]}}}, "fastest_reaction_by_r²SCAN+rVV10_at_400_C": {"equation": "SiMe₂(NMe₂)₂ → SiMe₂(NMe₂)* + NMe₂*", "doubts": ["Some of these results are doubtful; see the notes after them."], "sort": "scission of its Si–NMe₂ bond", "lengths_at_its_top_Å": {"Si–N, parting": 2.28}, "bader_charge_of_the_gas's_atoms_at_its_end_e": 0.17, "reaction_energy_eV": {"r²SCAN+rVV10": -1.52, "rev-vdW-DF2": -1.19, "optB88-vdW": -1.42, "spread": "0.33 eV (22%)"}, "vibrations": "calculated", "log10_prefactor_per_second_at_400_C": 11.1, "notes_on_the_results": {"doubts": ["By r²SCAN+rVV10 at 400 °C its product mostly falls back, so its rate rests on the assumed further step, and would be higher if that is quicker.", "Its reaction energy is that of a lower form of the product, to which no way was calculated."]}}, "other_reactions": [{"equation": "SiMe₂(NMe₂)₂ → C₆H₁₇N₂Si* + H*, by C–H scission, with the H going to the face's N", "r²SCAN+rVV10": {"reaction_energy_eV": -0.26}, "notes_on_the_results": {"doubts": ["At 400 °C its product mostly falls back."]}}, {"equation": "SiMe₂(NMe₂)₂ → C₆H₁₇N₂Si* + H*, by C–H scission, on the face's metal atoms", "r²SCAN+rVV10": {"reaction_energy_eV": -1.25}}]}, "SiO₂": {"cell": "1.45 nm², 101 atoms before the gas, 1×1 k-points and 540 eV", "whole_molecule": {"held_by": "2 hydrogen bonds between its N and the face's H", "shortest_distances_Å": {"its N to the face's H": 1.6}, "bader_charge_of_the_bound_molecule_e": 0.17, "binding_energy_eV": {"r²SCAN+rVV10": -1.3, "rev-vdW-DF2": -1.23, "optB88-vdW": -1.45, "HSE06-D3(BJ)": -1.28, "ωB97M-V": -1.21, "spread": "0.24 eV (18%)"}, "vibrations": "calculated", "desorption": {"log10_prefactor_per_second_at_400_C": 20.0, "log10_rate_constant_per_second": {"r²SCAN+rVV10": [8.5, 11.1, 12.7], "rev-vdW-DF2": [9.1, 11.5, 13.1], "optB88-vdW": [7.0, 9.9, 11.8], "HSE06-D3(BJ)": [8.6, 11.2, 12.8], "ωB97M-V": [9.3, 11.7, 13.2], "spread": [2.3, 1.8, 1.4]}}}, "fastest_reaction_by_r²SCAN+rVV10_at_400_C": {"equation": "O–H* + SiMe₂(NMe₂)₂ → O–SiMe₂(NMe₂)* + HNMe₂", "sort": "exchange of its NMe₂ with the face's O–H", "lengths_at_its_top_Å": {"O–H, parting": 1.95, "H–N, forming": 1.02, "Si–O, forming": 2.2}, "desorption_barrier_of_the_by_product_eV": {"r²SCAN+rVV10": 0.41, "rev-vdW-DF2": 0.37, "optB88-vdW": 0.54, "HSE06-D3(BJ)": 0.41, "ωB97M-V": 0.45, "spread": "0.17 eV (41%)"}, "vibrations": "calculated", "log10_prefactor_per_second_at_400_C": 11.3}}}, "inhibitor_layers": {"TiN(100)": {"form": "a layer of SiC₄H₁₂N and C₂H₆N from SiMe₂(NMe₂)₂, held by Si–N and N–Ti bonds (SiMe₂(NMe₂)₂ → SiC₄H₁₂N* + C₂H₆N*)", "molecules_in_the_cell": 2, "molecules_per_nm2": 1.1, "height_Å": 4.0, "bonds_to_the_face_of_its_largest_fragment": {"Si–N": {"for_each_molecule": 1.0, "mean_Å": 1.73}, "N–Ti": {"for_each_molecule": 1.0, "mean_Å": 2.36}}, "share_of_the_face_hidden_from_above": 0.72, "widest_opening_from_above_Å": 2.9, "widest_opening_with_one_missing_Å": 9.0, "energy_of_adding_the_first_eV": {"r²SCAN+rVV10": -1.53, "rev-vdW-DF2": -1.19, "optB88-vdW": -1.41, "spread": "0.34 eV (22%)"}, "loss_by_heat": {"equation": "C₄H₁₂NSi* → CH₃* + C₃H₉NSi*", "doubts": ["Only the scission of one of each molecule's Si–C bonds was searched. Its other bonds may part far sooner.", "Some of these results are doubtful; see the notes after them."], "reaction_energy_eV": {"r²SCAN+rVV10": 1.44, "rev-vdW-DF2": 1.49, "optB88-vdW": 1.44, "spread": "0.05 eV (3%)"}, "vibrations": "calculated and estimated", "log10_rate_of_crossing_its_top_per_molecule_per_second": {"r²SCAN+rVV10": [-3.3, 0.3, 2.7], "rev-vdW-DF2": [-3.5, 0.2, 2.5], "optB88-vdW": [-3.6, 0.1, 2.4], "spread": [0.3, 0.2, 0.3]}, "notes_on_the_results": {"doubts": ["By r²SCAN+rVV10 at 400 °C its product mostly falls back, so its rate of crossing is an upper limit on its decomposing by this path.", "In C₄H₁₂NSi* → CH₃* + C₃H₉NSi* nothing was followed to the gas. Its products lie where the path ended, which may be far above their lowest places. So the molecule may decompose nearly as fast as it crosses that top."]}}, "loss_by_H₂": {"equation": "C₄H₁₂NSi* + H₂ → C₄H₁₃NSi + H*", "reaction_energy_with_the_by_product_in_the_gas_eV": {"r²SCAN+rVV10": 2.09, "rev-vdW-DF2": 1.86, "optB88-vdW": 2.05, "spread": "0.23 eV (11%)"}, "vibrations": "calculated", "log10_rate_per_molecule_per_second": {"r²SCAN+rVV10": [-19.1, -14.0, -10.7], "rev-vdW-DF2": [-18.4, -13.4, -10.2], "optB88-vdW": [-18.4, -13.4, -10.2], "spread": [0.7, 0.6, 0.5]}, "notes_on_the_results": {"doubts": ["Bonds other than its own changed too, and the energies include that."]}}}, "SiO₂": {"form": "a layer of SiC₄H₁₂N from SiMe₂(NMe₂)₂, held by Si–O bonds, in place of some of the face's H (SiMe₂(NMe₂)₂ + H* → SiC₄H₁₂N* + C₂H₇N)", "molecules_in_the_cell": 3, "molecules_per_nm2": 2.1, "height_Å": 3.8, "bonds_to_the_face": {"Si–O": {"for_each_molecule": 1.0, "mean_Å": 1.68}}, "share_of_the_face_hidden_from_above": 0.74, "widest_opening_from_above_Å": 4.0, "widest_opening_with_one_missing_Å": 6.1, "face's_protons_left_in_the_cell": {"O–H": 3}, "energy_of_adding_the_first_eV": {"r²SCAN+rVV10": -1.47, "rev-vdW-DF2": -1.4, "optB88-vdW": -1.56, "HSE06-D3(BJ)": -1.49, "ωB97M-V": -1.41, "spread": "0.16 eV (11%)"}, "loss_by_heat": {"equation": "C₄H₁₂NOSi* + H* → C₄H₁₃NOSi", "doubts": ["Some of these results are doubtful; see the notes after them."], "reaction_energy_with_the_by_product_in_the_gas_eV": {"r²SCAN+rVV10": 2.52, "rev-vdW-DF2": 2.26, "optB88-vdW": 2.59, "HSE06-D3(BJ)": 2.54, "ωB97M-V": 2.56, "spread": "0.33 eV (13%)"}, "vibrations": "calculated", "log10_rate_per_molecule_per_second": {"r²SCAN+rVV10": [-6.6, -2.2, 0.6], "rev-vdW-DF2": [-4.9, -0.9, 1.7], "optB88-vdW": [-5.7, -1.5, 1.2], "HSE06-D3(BJ)": [-6.3, -2.0, 0.8], "ωB97M-V": [-6.3, -1.9, 0.8], "spread": [1.7, 1.3, 1.1]}, "notes_on_the_results": {"doubts": ["Another proposed path, which might be lower, came to nothing in DFT.", "A path with a saddle 0.22 eV lower was passed over, for its poorer product or its other stages.", "The layer is crowded, in that its weakest molecule gains 0.5 eV less than a lone one in r²SCAN+rVV10. Any one molecule's loss can relieve that, so a fast loss may only thin the layer."]}}, "loss_by_H₂": {"equation": "C₄H₁₂NSi* + H₂ → C₄H₁₃NSi + H*", "doubts": ["Some of these results are doubtful; see the notes after them."], "reaction_energy_with_the_by_product_in_the_gas_eV": {"r²SCAN+rVV10": 1.38, "rev-vdW-DF2": 1.21, "optB88-vdW": 1.52, "HSE06-D3(BJ)": 1.34, "ωB97M-V": 1.49, "spread": "0.31 eV (22%)"}, "vibrations": "calculated", "log10_rate_per_molecule_per_second": {"r²SCAN+rVV10": [-21.8, -16.1, -12.6], "rev-vdW-DF2": [-20.7, -15.3, -11.9], "optB88-vdW": [-21.9, -16.3, -12.7], "HSE06-D3(BJ)": [-21.4, -15.9, -12.3], "ωB97M-V": [-23.6, -17.5, -13.7], "spread": [2.9, 2.2, 1.8]}, "notes_on_the_results": {"doubts": ["The layer is crowded, in that its weakest molecule gains 0.5 eV less than a lone one in r²SCAN+rVV10. Any one molecule's loss can relieve that, so a fast loss may only thin the layer."]}}}}, "precursor_on_a_full_layer": {"TiN(100)": {"note": "These take the layer as given, though r²SCAN+rVV10 doesn't show it to stay at 400 or 550 °C.", "cell": "1.78 nm², with 214 atoms in the slab and its layer, 2×2 k-points and a cutoff of 510 eV", "not_searched": ["No further reaction was searched, since in the learned potential the precursor reacts freely with the face itself."], "whole_molecule": {"held_by": "bonding of its Cl to the face's Ti", "shortest_distances_Å": {"its Cl to the face's Ti": 2.5}, "height_of_its_Mo_above_the_undisturbed_layer's_highest_heavy_atom_Å": 1.2, "bader_charge_of_the_bound_molecule_e": -1.59, "binding_energy_eV": {"r²SCAN+rVV10": -4.62, "rev-vdW-DF2": -3.52, "optB88-vdW": -3.9, "spread": "1.10 eV (24%)"}, "vibrations": "estimated", "desorption": {"log10_prefactor_per_second_at_400_C": 19.3, "log10_rate_constant_per_second": {"r²SCAN+rVV10": [-24.4, -14.7, -8.5], "rev-vdW-DF2": [-13.8, -6.4, -1.8], "optB88-vdW": [-17.4, -9.2, -4.1], "spread": [10.6, 8.3, 6.7]}}}}, "SiO₂": {"note": "These take the layer as given, though r²SCAN+rVV10 doesn't show it to stay at 550 °C.", "cell": "1.45 nm², with 152 atoms in the slab and its layer, 1×1 k-points and a cutoff of 540 eV", "not_searched": ["The clean face's reaction MoCl₅ → MoCl₄* + Cl* wasn't searched here."], "whole_molecule": {"held_by": "bonding of its Mo to an inhibitor's N", "shortest_distances_Å": {"its Mo to an inhibitor's N": 2.49}, "height_of_its_Mo_above_the_undisturbed_layer's_highest_heavy_atom_Å": 2.3, "bader_charge_of_the_bound_molecule_e": -0.22, "binding_energy_eV": {"r²SCAN+rVV10": -0.99, "rev-vdW-DF2": -0.85, "optB88-vdW": -1.03, "HSE06-D3(BJ)": -0.94, "spread": "0.18 eV (18%)"}, "vibrations": "estimated", "desorption": {"log10_prefactor_per_second_at_400_C": 18.2, "log10_rate_constant_per_second": {"r²SCAN+rVV10": [8.9, 11.0, 12.3], "rev-vdW-DF2": [10.3, 12.1, 13.2], "optB88-vdW": [8.5, 10.7, 12.1], "HSE06-D3(BJ)": [9.5, 11.5, 12.7], "spread": [1.8, 1.4, 1.1]}}}, "fastest_reaction_by_r²SCAN+rVV10_at_400_C": {"equation": "O–H* + MoCl₅ → O–MoCl₄* + HCl", "sort": "exchange of its Cl with the face's O–H", "lengths_at_its_top_Å": {"O–H, parting": 1.29, "H–Cl, forming": 1.5, "Mo–O, forming": 1.99}, "desorption_barrier_of_the_by_product_eV": "The products lie under 0.1 eV higher apart than where the path ended, which may be a strained state.", "vibrations": "calculated and from the clean face and estimated", "log10_prefactor_per_second_at_400_C": 13.2}, "other_reactions": [{"equation": "O–[C₄H₁₂NSi]* + MoCl₅ → O–MoCl₄* + [C₄H₁₂NSi]Cl, where the inhibitor's group is in square brackets"}]}}, "precursor_on_a_layer_with_one_molecule_missing": {"TiN(100)": {"note": "These take the layer as given, though r²SCAN+rVV10 doesn't show it to stay at 400 or 550 °C.", "cell": "1.78 nm², with 187 atoms in the slab and its layer, 2×2 k-points and a cutoff of 510 eV", "not_searched": ["No further reaction was searched, since in the learned potential the precursor reacts freely with the face itself."], "whole_molecule": {"held_by": "bonding of its Cl to the face's Ti and bonding of its Mo to the face's N", "shortest_distances_Å": {"its Cl to the face's Ti": 2.44}, "height_of_its_Mo_above_the_undisturbed_layer's_highest_heavy_atom_Å": -0.6, "bader_charge_of_the_bound_molecule_e": -1.58, "binding_energy_eV": {"r²SCAN+rVV10": -6.82, "rev-vdW-DF2": -5.91, "optB88-vdW": -6.16, "spread": "0.91 eV (13%)"}, "vibrations": "estimated", "desorption": {"log10_prefactor_per_second_at_400_C": 19.3, "log10_rate_constant_per_second": {"r²SCAN+rVV10": [-45.6, -31.2, -22.0], "rev-vdW-DF2": [-36.9, -24.3, -16.4], "optB88-vdW": [-39.2, -26.2, -17.9], "spread": [8.7, 6.9, 5.6]}}}, "fastest_reaction_by_r²SCAN+rVV10_at_400_C": {"equation": "MoCl₅ → MoCl₄* + Cl*", "doubts": ["Some of these results are doubtful; see the notes after them."], "sort": "scission of its Mo–Cl bond", "lengths_at_its_top_Å": {"Mo–Cl, parting": 3.46}, "reaction_energy_eV": {"r²SCAN+rVV10": -7.03, "rev-vdW-DF2": -6.21, "optB88-vdW": -6.47, "spread": "0.82 eV (12%)"}, "vibrations": "from the clean face and estimated", "log10_prefactor_per_second_at_400_C": 13.2, "notes_on_the_results": {"doubts": ["By r²SCAN+rVV10 at 400 °C its product mostly falls back, so its rate rests on the assumed further step, and would be higher if that is quicker."]}}}, "SiO₂": {"note": "These take the layer as given, though r²SCAN+rVV10 doesn't show it to stay at 550 °C.", "cell": "1.45 nm², with 135 atoms in the slab and its layer, 1×1 k-points and a cutoff of 540 eV", "not_searched": ["The clean face's reaction MoCl₅ → MoCl₄* + Cl* wasn't searched here."], "whole_molecule": {"held_by": "bonding of its Mo to an inhibitor's N", "shortest_distances_Å": {"its Mo to an inhibitor's N": 2.46}, "height_of_its_Mo_above_the_undisturbed_layer's_highest_heavy_atom_Å": 1.6, "bader_charge_of_the_bound_molecule_e": -0.17, "binding_energy_eV": {"r²SCAN+rVV10": -0.81, "rev-vdW-DF2": -0.68, "optB88-vdW": -0.85, "HSE06-D3(BJ)": -0.83, "spread": "0.17 eV (21%)"}, "vibrations": "estimated", "desorption": {"log10_prefactor_per_second_at_400_C": 17.6, "log10_rate_constant_per_second": {"r²SCAN+rVV10": [10.1, 11.8, 12.8], "rev-vdW-DF2": [11.3, 12.8, "at once"], "optB88-vdW": [9.7, 11.5, 12.6], "HSE06-D3(BJ)": [9.9, 11.7, 12.7], "spread": [1.6, 1.3, null]}}}, "fastest_reaction_by_r²SCAN+rVV10_at_400_C": {"equation": "O–H* + MoCl₅ → O–MoCl₄* + HCl", "sort": "exchange of its Cl with the face's O–H", "lengths_at_its_top_Å": {"O–H, parting": 1.42, "H–Cl, forming": 1.41, "Mo–O, forming": 2.04}, "reaction_energy_with_the_by_product_in_the_gas_eV": {"r²SCAN+rVV10": -0.09, "rev-vdW-DF2": 0.03, "optB88-vdW": -0.21, "HSE06-D3(BJ)": -0.17, "spread": "0.24 eV"}, "desorption_barrier_of_the_by_product_eV": {"r²SCAN+rVV10": 0.32, "rev-vdW-DF2": 0.3, "optB88-vdW": 0.38, "HSE06-D3(BJ)": 0.34, "spread": "0.08 eV (25%)"}, "vibrations": "calculated and from the clean face and estimated", "log10_prefactor_per_second_at_400_C": 13.2, "notes_on_the_results": {"doubts": ["The search met a form of the layer that lies 0.30 eV below the one that it was given, and its energies count from that."]}}, "other_reactions": [{"equation": "O–[C₄H₁₂NSi]* + MoCl₅ → O–MoCl₄* + [C₄H₁₂NSi]Cl, where the inhibitor's group is in square brackets", "r²SCAN+rVV10": {"reaction_energy_with_the_by_product_in_the_gas_eV": 0.13}, "notes_on_the_results": {"doubts": ["The search met a form of the layer that lies 0.30 eV below the one that it was given, and its energies count from that."]}}], "notes_on_the_results": {"doubts": ["The search met a form of the layer that lies 0.30 eV below the one that it was given, and its energies count from that.", "The precursor binds less strongly here than on the full layer. That layer's pose was tried here too, less the missing molecule, and did worse than there."]}}}, "comparison": {"about": "These are calculated steps on ideal slabs, and no forecast of whether or where a film grows, even where the methods agree. A rule that we built on such steps called 22 of 50 published cases of selective deposition rightly (44%), where always saying “no selectivity” gets 25. What follows comes from the same states as the rates above. The precursor's uptake is how often an empty site gains it for at least a second. Where the bound molecule stays that long, every collision is assumed to count, less any that a calculated saddle before that state turns back. Otherwise it's the collisions times the chance of its likeliest reaction that leaves its central atom there. It has a range where a product can fall back or carry that atom off, or where the whole molecule, if it ignored its neighbours, would fill most sites but leaves within a second, as the further step that uses that state up takes a second or no time. Where r²SCAN+rVV10 has a by-product leave within that second, its calculated exit is the further step, and gives no range. By our own criterion the inhibitor stays where a lone molecule takes the layer's form within 100 s at 100 Pa, and then can't return to the gas within a second. A form that loses an H to a metal, or an acidic one to a bare metallic nitride's N or a metal's adsorbed O (whose hop to the metal is assumed), stays instead unless it's over 0.2 eV uphill in free energy, with that H adsorbed or gone as H₂ at 0.1 Pa, and always where we lack the H's energy. The layer is then taken to be complete, unless heat removes one of its molecules, or takes one over the top of a scission on a metal (other than a β hydrogen's), within a second, which may only thin it, and the precursor then has no rate. Nor has it where a form that wouldn't last crosses such a top, or loses one of two fragments other than H, sooner than it returns to the gas. Otherwise, where no form stays the surface is taken to be clean, though a few molecules may still break there, and where only another form does, whose layer wasn't calculated, the precursor has no rate. A layer is full by our own cut-off on what a further molecule gains, and a missing molecule's site is as it was before the inhibitor came. Further bonds, cross-links and reactions of a molecule's leftover ligands are left out, and only a few sorts of loss were searched. A form that has given off a by-product is assumed not to return, though on a hydroxylated oxide it might, by taking a neighbouring OH's proton.", "the_inhibitor's_fate": {"TiN(100)": {"note": "These leave out a possible way of decomposing, which wasn't searched.", "r²SCAN+rVV10": ["stays", "doesn't stay", "doesn't stay"], "rev-vdW-DF2": ["doesn't stay", "doesn't stay", "doesn't stay"], "optB88-vdW": ["stays", "doesn't stay", "doesn't stay"]}, "SiO₂": {"r²SCAN+rVV10": ["stays", "stays", "thins or decomposes"], "rev-vdW-DF2": ["stays", "stays", "thins or decomposes"], "optB88-vdW": ["stays", "stays", "thins or decomposes"], "HSE06-D3(BJ)": ["stays", "stays", "thins or decomposes"], "ωB97M-V": ["stays", "stays", "thins or decomposes"]}}, "log10_of_the_precursor's_uptake_on_TiN(100)_over_that_on_SiO₂": {"without the inhibitor": {"r²SCAN+rVV10": [1.0, 1.8, 2.2], "rev-vdW-DF2": [2.0, 2.5, 2.8], "optB88-vdW": [0.0, 0.4, 1.0], "spread": [2.0, 2.1, 1.8]}}, "at_400_C": {"the inhibitor": "By r²SCAN+rVV10, on TiN(100) the inhibitor doesn't stay, and on SiO₂ it stays. On SiO₂ heat removes a better-held molecule of the layer in very roughly 10^2 s (C₄H₁₂NOSi* + H* → C₄H₁₃NOSi, +2.5 eV), which may only thin it, as it's crowded. What that leaves can differ from the calculated gap. On SiO₂ one more molecule would still lower the free energy, by up to 0.5 eV, so a real layer may be denser, and may block better. On SiO₂ each of its molecules keeps a reactive group on its Si, whose further reactions are left out.", "without the inhibitor": "By r²SCAN+rVV10, on TiN(100) the precursor binds by 6.6 eV and stays, and is assumed to be taken up at every collision, which is an upper limit, as any barrier on its way in is left out. On SiO₂ the precursor is taken up by reacting (O–H* + MoCl₅ → O–MoCl₄* + HCl), at about 10^2 s⁻¹. On SiO₂ that reaction may have an easier way than the one that is given, so the rate may be too low. Its calculated uptake is at least tenfold faster on TiN(100) by r²SCAN+rVV10 and rev-vdW-DF2, but within tenfold on the two by optB88-vdW. It's over 1 s⁻¹ on both by all 3 methods."}}, "run_times": {"about": "Measured hours of all the calculations that this pair draws on, most of which other records share. A card is a GPU.", "programs": ["dft", "dft", "PET-MAD-S 1.6.0", "simple-dftd3 1.7"], "r²SCAN+rVV10": {"core_hours": 1429.53}, "rev-vdW-DF2": {"core_hours": 104.45}, "optB88-vdW": {"core_hours": 109.96}, "HSE06-D3(BJ)": {"core_hours": 14.32, "card_hours": 0.23}, "ωB97M-V": {"core_hours": 26.1, "card_hours": 0.1}, "searches, and other runs": {"core_hours": 559.74, "card_hours": 0.18}}}